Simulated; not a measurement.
{"formula": "La3Al11", "space_group": "Immm", "property": "Seebeck coefficient against doping and temperature", "of": {"carriers": "electrons"}, "method": {"name": "Boltzmann equation at a constant relaxation time, on HSE06's bands with spin–orbit coupling, as our own script fitted them to its levels and r²SCAN's", "program": "The DFT code and BoltzTraP2 26.3.1", "known_error": "In our tests on five undoped semimetals at 300 K, it had the wrong sign in two, and missed the measured coefficients by 8 to 79 μV/K, while it gave another, Fe₂VAl, a false gap of about 1 eV. In later tests with the DFT code on ScAs and WSi₂, whose bands overlap by over 1 eV, it had the right signs, and missed their small coefficients by up to 7 μV/K. Our only test on a doped crystal whose bands overlap by over 0.1 eV in r²SCAN was Cu₃SbSe₄, which is really a semiconductor, and there it missed measured coefficients by up to 370 μV/K."}, "notes": ["Each mass is that of one parabolic band with as many electrons and the same conductivity or Seebeck coefficient. Those are of the electrons alone, and count the undoped crystal's own among them.", "The values without an axis are for grains of all orientations side by side.", "While one sign of carrier conducts, the coefficient depends on how the relaxation time changes with energy, and not on its length. The second set of values has scattering in proportion to the density of states, which in doped crystals missed measurements by more, nearly always falling short, and sometimes had the wrong sign. Among undoped semimetals it had the measured sign in CoSi, NbP, NbAs, TaAs and ScAs, but on r²SCAN's bands not in Fe₂VAl.", "Doping only moves the Fermi level in the static crystal's bands, which is crude at 10²¹ per cm³. Phonon drag and polarons are left out, and whether the crystal can be so doped or so heated isn't calculated."], "caution": "Some of these results are doubtful; see the notes after them.", "structure": {"cell": {"a": 4.435, "b": 10.064, "c": 13.168}, "sites": [["La", "2a", 0, 0, 0], ["La", "4i", 0, 0, 0.3166], ["Al", "2d", 0.5, 0, 0.5], ["Al", "4h", 0, 0.2165, 0.5], ["Al", "8l", 0, 0.2742, 0.1358], ["Al", "8l", 0, 0.3663, 0.3337]], "relaxed_in": "r²SCAN", "starting_structure": "a calculated one from the Materials Project"}, "values": {"seebeck_coefficient_microvolt_per_K": null}, "ground_state": {"method": "r²SCAN", "program": "dft", "energy_above_hull_meV_per_atom": 0, "magnetic_order": "none"}, "notes_on_the_results": {"notes": ["The interpolation misses further points by about 44 meV, which is more than our check allows. So the figures are only a guide, and aren't counted as this crystal's values.", "The bands are r²SCAN's, corrected by a fit to HSE06's own levels at 82 k-points. Near the edges the fit misses a point that is left out of it by about 18 meV, on average.", "The bands have an overlap of 1.26 eV, against an overlap of 1.10 eV in r²SCAN with spin–orbit coupling. A narrow gap or an overlap can change much with the method, and these results with it. HSE06 places f bands only roughly, so these results would be unreliable if the narrow f bands of La lay near a band edge, which this calculation doesn't tell.", "Within 0.3 eV of their bottom, the conduction bands have minima at a point near k = (0, 0.62, 0) (2 valleys), at a point near k = (0.29, 0.42, 0) (4 valleys, 0.09 eV higher), at a point near k = (0.07, 0.5, 0.49) (4 valleys, 0.20 eV higher) and at a point near k = (0.14, 0.32, 0.12) (8 valleys, 0.27 eV higher). Here k is in the reciprocal axes of the conventional cell. Valleys with a barrier of under 15 meV between them count as one.", "BoltzTraP2 interpolated the bands from 721 k-points that symmetry leaves distinct, and misses further points in and around the overlap by about 44 meV.", "If the real crystal has a gap, even HSE06 may leave it too narrow or closed, since the structure was relaxed without one, which can move the bonds that set it.", "The undoped crystal's own electrons and holes change the coefficient by 10 μV/K or more up to 10²¹ per cm³ at 300 K, up to 10²¹ at 600 K and up to 10²¹ at 900 K, and the second set's often at heavier doping and lower temperature too. Those values, of which some even have their sign reversed, hang on the overlap, and on giving electrons and holes the same relaxation time.", "The undoped values hang on the overlap, and the coefficient above all on the assumption that electrons and holes have the same relaxation time. At 600 and 900 K the two sets disagree even in its sign, so the bands alone don't settle it.", "The highest power factor is sought among the dopings of 10¹⁷ to 10²¹ per cm³ that give the coefficient the carriers' own sign, and leave the Fermi level within 0.5 eV of the overlap. At 300, 600 and 900 K it is still rising at one of those limits. At 300, 600 and 900 K its coefficient is under 100 μV/K in size, so the carriers' own conduction of heat would leave a poor thermoelectric."]}, "run_times": {"this_property": ["r²SCAN+SOC single point with band energies, 10 runs (14 atoms, 192 k-points): from 22 s (bands at 19 k-points) to 80 s (bands at 133 k-points) on 16 vCPUs (AMD EPYC), summing to 7.7 min.", "Gaussian-process model of a hybrid's correction to the bands, 5 runs: 1 to 2 s each on 4 vCPUs, summing to 9 s.", "HSE06+SOC single point with band energies, 4 runs (14 atoms, 24 k-points, light settings): from 15 min (bands at 17 k-points) to 23 min (bands at 21 k-points) on 16 vCPUs (AMD EPYC), summing to 74 min.", "BoltzTraP2, band interpolation and Boltzmann transport (14 atoms, 21 bands, 721 irreducible k-points): 18 s on 4 vCPUs (Intel Xeon).", "BoltzTraP2, band interpolation and search for valleys (14 atoms, 21 bands, 721 irreducible k-points): 11 s on 4 vCPUs (Intel Xeon).", "Together these used 22 vCPU-hours."]}}